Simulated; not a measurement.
{"formula": "AgRu(SO4)2", "space_group": "C2/m", "property": "effective masses", "method": {"name": "r²SCAN without spin–orbit coupling or phonons, as the bare bands' conductivity masses, averaged over each edge's carriers at 300 K", "program": "The DFT code and BoltzTraP2 26.3.1", "known_error": "We have no test on magnets or on bands as narrow as its electrons' and holes', whose masses depend strongly on the functional, and whose real carriers often hop as small polarons."}, "notes": ["A carrier's mass is the harmonic mean over directions.", "The distance to the next band is the least at one k-point, among the states within 0.1 eV of the edge.", "The masses are averaged over magnetic domains.", "The moments are held in their order, which a real crystal may have lost at 300 K. Another order, even of nearly the same energy, can halve or double a heavy mass.", "Values are capped at 50 mₑ. A heavier mass is only rough, and the interpolation's noise can make it far too light.", "The remaining notes are on the crystal's structure and ground state.", "r²SCAN can choose the wrong magnetic order, or give one to a crystal that really has none."], "caution": "Some of these results are doubtful; see the notes after them.", "structure": {"cell": {"a": 8.05, "b": 5.175, "c": 7.312, "beta": 89.38}, "sites": [["Ag", "2a", 0, 0, 0], ["Ru", "2c", 0, 0, 0.5], ["S", "4i", 0.3619, 0, 0.2859], ["O", "4i", 0.252, 0, 0.4476], ["O", "4i", 0.2829, 0, 0.1099], ["O", "8j", 0.0248, 0.2666, 0.7026]], "relaxed_in": "r²SCAN", "starting_structure": "a calculated one, made by putting other elements into a structure from the Materials Project or the Crystallography Open Database and relaxing it with the learned potential PET-OMat"}, "values": {"electron_mass_mₑ": "over 50", "electron_masses_by_direction_mₑ": {"at 20° from [101]": "over 50", "along b": "over 50", "at 22° from the normal to the ab plane": "over 50"}, "electron_density_of_states_mass_mₑ": 22, "effective_density_of_conduction_states_at_300_K_per_cm3": 2.6e+21, "distance_to_the_next_conduction_band_of_its_spin_eV": 1.21, "hole_mass_mₑ": 9.1, "hole_masses_by_direction_mₑ": {"normal to the bc plane": 5.6, "along b": 8.2, "along c": 35}, "hole_density_of_states_mass_mₑ": 6.6, "effective_density_of_valence_states_at_300_K_per_cm3": 4.3e+20, "distance_to_the_next_valence_band_of_its_spin_eV": 0.29}, "ground_state": {"method": "r²SCAN", "program": "dft", "energy_above_hull_meV_per_atom": 0, "magnetic_order": "antiferromagnetic"}, "notes_on_the_results": {"notes": ["Electrons: 69 mₑ at 20° from [101], 110 along b and 170 at 22° from the normal to the ab plane, with a harmonic mean of 100. Their density-of-states mass, with all bands and valleys, is 21.9 mₑ. At the edge's own wavevector, the next band of its spin lies 1.27 eV higher. Among the states within 0.1 eV of the edge, that vertical distance falls to about 1.21 eV.", "The gap of these bands, 0.74 eV, is well under HSE06's, 2.39, so their edges may be other states than the real ones, or have other shapes.", "The magnetic cell is twice as large as the crystal's primitive cell. That folds the bands, so the next band can be the same one, brought from another wavevector.", "The remaining notes are on the crystal's structure and ground state.", "Without a U, the gap in r²SCAN of a compound with moments on an open d shell can be several times too narrow.", "The ground state leaves out spin–orbit coupling, which is strong on Ru, and can change or remove the moments, and with them the order and any gap."]}, "run_times": {"this_property": ["r²SCAN single point with band energies, 4 runs (24 atoms, 144 k-points, spin-polarised): from 36 s (bands at 91 k-points) to 77 s (bands at 320 k-points) on 16 vCPUs (AMD EPYC), summing to 3.6 min.", "BoltzTraP2, band interpolation and Boltzmann transport (24 atoms, 8 bands, 168 irreducible k-points): 6 s on 4 vCPUs (AMD EPYC).", "Together these used 59 vCPU-minutes."]}}